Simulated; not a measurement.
{"formula": "Cu3ReBr2F6", "space_group": "C2/m", "property": "magnetic ground state among collinear orders", "method": {"name": "r²SCAN", "program": "dft", "known_error": "On oxides and halides that come out as metals without a U in our tests, it told rightly whether a magnet has a net moment or is an antiferromagnet in 25 of 44, and gave moments to 32 of 38 that have no magnetic order. Its competing phases and elements may have used any of our builds. Put on one zero, their energies agreed within 0.13 meV per atom in nine of ten, but about one magnetic run in fifty ended in another state."}, "notes": ["The moments are spins alone, and a site's is that within a sphere whose radius is about 0.4 of its atom's shortest bond. That holds only a third to three quarters of a 4d or 5d ion's spin.", "A label such as Cu1 counts that element's sites, in the structure's order.", "The values with spin–orbit coupling rest on a further run, with no atom moved and the spins started along c. All the others leave it out.", "The polarisation is averaged over about 0.1 eV.", "r²SCAN binds monovalent Cu in halides too weakly against divalent Cu and the metal, by 0.3 to 0.5 eV for each Cu atom in our tests against measurement. So it makes the real CuCl, CuBr and CuI unstable, and halides with less Cu too stable.", "Without a U, r²SCAN can turn an insulating oxide or halide with moments into a metal.", "The magnetic orders were compared without spin–orbit coupling, which is strong on Re, and can change which is lowest.", "r²SCAN can give a metal moments that are too large, or that the real one lacks, and can choose the wrong order."], "caution": "Some of these results are doubtful; see the notes after them.", "structure": {"cell": {"a": 15.171, "b": 5.682, "c": 4.915, "beta": 96.04}, "sites": [["Cu", "2a", 0, 0, 0], ["Cu", "4f", 0.25, 0.25, 0.5], ["Re", "2d", 0, 0.5, 0.5], ["Br", "4i", 0.1904, 0, 0.1687], ["F", "4i", 0.3864, 0, 0.6393], ["F", "8j", 0.0416, 0.2502, 0.7559]], "relaxed_in": "r²SCAN", "starting_structure": "a calculated one from the Alexandria database"}, "values": {"magnetic_order": "ferrimagnetic", "kind_of_order_is_decided_in_this_method": true, "net_moment_μB_per_formula_unit": 2.0, "magnetisation_T": 0.11, "site_moments_μB": {"Cu1": -0.45, "Cu2": -0.09, "Re": 1.31, "F1": 0.08, "F2": 0.04}, "spin_polarisation_at_fermi_level_percent": 97, "whole_band_gap_of_the_insulating_spin_eV": 1.89, "with_spin_orbit": {"sizes_of_spin_moments_μB": {"Cu": {"from": 0.09, "to": 0.44}, "Re": 1.27}, "net_spin_moment_μB_per_formula_unit": 1.95}, "without_it_on_the_same_k_points": {"sizes_of_spin_moments_μB": {"Cu": {"from": 0.09, "to": 0.45}, "Re": 1.31}, "net_spin_moment_μB_per_formula_unit": 2.0}, "list_of_orders": [{"order": "the ground state's order (spins opposed in all of the Cu1–Re pairs at 3.80 Å, none of the Cu1–Cu1 pairs at 4.96 Å and all of the Cu1–Re pairs at 7.56 Å)", "energy_meV_per_magnetic_atom": -47}, {"order": "spins opposed in half of the Cu1–Re pairs at 3.80 Å, all of the Cu1–Cu1 pairs at 4.96 Å and half of the Cu1–Re pairs at 7.56 Å", "energy_meV_per_magnetic_atom": -22}, {"order": "spins opposed in half of the Cu1–Re pairs at 3.80 Å, all of the Cu1–Cu1 pairs at 4.96 Å and none of the Cu1–Re pairs at 7.56 Å", "energy_meV_per_magnetic_atom": -21}, {"order": "parallel spins", "energy_meV_per_magnetic_atom": 0}]}, "ground_state": {"method": "r²SCAN", "program": "dft", "energy_above_hull_meV_per_atom": 46}, "notes_on_the_results": {"notes": ["By their coarse meshes of k-points, the list's energies can be several meV off.", "Started from a learned potential's guess instead, DFT relaxes the crystal into another form, with space group P-1 and 18.14 Å³ per atom, which is 5 meV per atom lower. That form is ferrimagnetic, with moments of up to 1.33 μB within atomic spheres.", "Spins are opposed in all of the Cu1–Re pairs at 3.76 Å and in none of the Cu1–Cu1 pairs at 4.91 Å. The pairs that F bridges at over 140° are Cu–F–Re at 3.76 Å (143°), all opposed.", "This is the lowest state found from 13 collinear starts. The list's distances and energies, per magnetic atom, are from rougher runs with fewer k-points, on the structure relaxed from parallel spins. With the two compared states relaxed and with the full k-points, this state lies 60 meV per magnetic atom below parallel spins. The list leaves out further states, from −17.6 up. The atoms that count as magnetic here are 1/3 of the Cu and all of the Re.", "The ground state's Fermi level lies about 0.2 eV below a gap of about 1.6 eV, with 1 hole between them for every 12 atoms. It is a half-metal, with its gap in the minority spin."]}}